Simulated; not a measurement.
{"formula": "Na2ScMoO4", "space_group": "P2/m", "property": "magnetic ordering temperature, exchange couplings and magnons", "method": {"name": "r²SCAN linear response, with a classical Monte Carlo", "program": "The DFT code and UppASD 6.0.2"}, "notes": ["The spins are turned slightly, with all the electrons free to relax, and the energy is mapped on E = −Σ J e·e over pairs of unit vectors, so a positive J favours parallel spins.", "The magnons are from linear spin-wave theory without anisotropy.", "The response leaves out the U with which the crystal was relaxed.", "The Curie–Weiss temperature is much rougher than an ordering temperature, and can have the wrong sign where couplings compete.", "A coupling's neighbours are the number of such pairs that an atom of its first site has, on average.", "With the same couplings, quantum spins S would have mean-field and Curie–Weiss temperatures (S + 1)/S times as large as these classical ones.", "The remaining notes are on the crystal's structure and ground state.", "The gap in r²SCAN+U may be too narrow, but a U on Mo or W can also open a gap in a crystal that is really a metal.", "r²SCAN+U can choose the wrong magnetic order, or give one to a crystal that really has none."], "caution": "Some of these results are doubtful; see the notes after them.", "structure": {"cell": {"a": 5.483, "b": 3.149, "c": 5.7, "beta": 108.61}, "sites": [["Na", "1a", 0, 0, 0], ["Na", "1e", 0.5, 0.5, 0], ["Sc", "1f", 0, 0.5, 0.5], ["Mo", "1g", 0.5, 0, 0.5], ["O", "2m", 0.2315, 0, 0.7073], ["O", "2n", 0.2578, 0.5, 0.2888]], "relaxed_in": "r²SCAN+U (U = 2.7 eV on Mo)", "starting_structure": "a calculated one from the Alexandria database"}, "values": {"neel_temperature_K": 141, "mean_field_temperature_K": 540, "curie_weiss_temperature_K": -483, "model_keeps_the_order": true, "magnon_bandwidth_meV": 106, "fastest_magnon_speed_km_per_s": 51, "slowest_magnon_speed_km_per_s": 2.2, "mean_spins_with_what_they_induce_μB": {"Mo": 2.8}, "chief_couplings": [{"pair": "Mo–Mo", "distance_Å": 3.15, "neighbours": 2, "spins": "opposed", "J_meV": -60.9}, {"pair": "Mo–Mo", "distance_Å": 6.3, "neighbours": 2, "spins": "parallel", "J_meV": 4.1}, {"pair": "Mo–Mo", "distance_Å": 6.32, "neighbours": 4, "spins": "opposed", "J_meV": -2.2}, {"pair": "Mo–Mo", "distance_Å": 6.51, "neighbours": 4, "spins": "opposed", "J_meV": -0.26}]}, "ground_state": {"method": "r²SCAN+U", "program": "dft", "energy_above_hull_meV_per_atom": 0, "magnetic_order": "antiferromagnetic"}, "notes_on_the_results": {"notes": ["In this calculation it is an insulator.", "All of one atom's couplings add up to: Mo +140 meV. In such a sum each counts as positive where it favours this order. The model fades them out between 7 and 14 Å, and each sum is of the faded ones, though the chief couplings are given whole. In the model, parallel spins lie 132 meV per spin above this order, with the structure held.", "In the model this order is stable against every small turn, so no spiral, canting or other order lies lower.", "In one direction its order has next to no stiffness, since its layers or chains are hardly coupled or since couplings cancel, and a lone layer or chain of such spins never quite orders. So the Monte Carlo's figure is only an estimate: the temperature at which the order spreads across the finite sample that was simulated, or across one of its layers. Whether and where the real crystal orders would depend on its anisotropy and on quantum fluctuations, which are left out.", "The response is on a k-mesh of 126 points, with a smearing of 0.05 eV.", "Moments on 4d and 5d elements, here Mo, often shrink when they're turned far, which this model leaves out.", "The remaining notes are on the crystal's structure and ground state.", "A U works against bonds between atoms of Mo or W, and favours moments in their place. In this crystal, atoms of Mo or W have moments, and their polyhedra share edges or faces. Not all such neighbours really bond. But if these do, their moments, their couplings and the gap may be false, and a form with shorter bonds may be more stable. An oxide may also seem much more stable than it is: of 36 with such moments, the U lowered the energy above the hull in 28, and by over 100 meV per atom in 11."]}, "run_times": {"this_property": ["r²SCAN single point (16 atoms, 72 k-points, spin-polarised, light settings): 29 s on 4 vCPUs (Intel Xeon).", "r²SCAN single point with exchange couplings (16 atoms, 126 k-points, spin-polarised): 83 s on 16 vCPUs (Intel Xeon).", "UppASD, classical Heisenberg Monte Carlo temperature scan with the model's ground state and spin waves (2 spins and 120 couplings per cell, supercells of some thousands of spins): 1.8 min on 2 vCPUs (AMD EPYC).", "Together these used 28 vCPU-minutes."]}}